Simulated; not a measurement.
{"film": "amorphous In–Ga oxide (In:Ga = 1:2)", "defect": "one H in an oxygen vacancy", "method": "Plane-wave PAW DFT in VASP 6.6.1, with the potentials In_d, Ga_d_GW, Zn, O and H, at 450 eV, in a periodic amorphous cell of about 72 metal atoms, made self-consistent at the one k-point (¼, ¼, ¼). Each run begins with a rough one in PBEsol, which in a charged cell gives a BRMIX warning, as it starts from neutral atoms. Every run is a single point at a structure that r²SCAN relaxed in our DFT code, in a cell that a learned potential had quenched. A defect's structure is a minimum from a search about one site. It needn't be the lowest there, nor its charge the stable one. The cell has one defect for about 100 O, and a uniform background cancels any charge. Its O are matched to the perfect film's by the least movement, which also names any vacant site, and a distance from the defect is from the nearest of that site and its H. r²SCAN and LAK are meta-GGAs, and HSE06 is a screened hybrid. A hyperfine coupling, as ESR or ENDOR sees it, is between the cell's one unpaired electron and a nucleus, with the atoms at rest, scalar relativity and no spin–orbit coupling. It has an isotropic (Fermi contact) part and a dipolar one, and its principal values include both. The core's polarisation is included for O, and left out for the metals. The nuclear g-factors are 5.586 for ¹H, −0.758 for ¹⁷O, 1.231 for ¹¹⁵In, 1.344 for ⁶⁹Ga and 0.350 for ⁶⁷Zn, from PySCF's table. An atom's spin is that within its own sphere, so the atoms' spins add up to less than one, and H's small sphere holds only about 37% of a neutral H atom's. The spread is the share of the atoms over which the spin lies, by the participation ratio of their spins' sizes. The pattern's standard deviation is that in field of all the ESR lines together, resolved splittings included, from the couplings of all the cell's In, Ga and H, taken as those isotopes, over all directions, at a g of 2 and in a much greater field. It isn't one line's width, and where one nucleus gives most of it, ESR may see separate lines. In, Ga and Zn count as bonded to O within 2.65, 2.35 and 2.5 Å, and to H within 2.45, 2.2 and 2.25, and H to O within 1.3.", "film's_making": "The film is modelled by 8 cubic, periodic and stoichiometric cells of 180 atoms, with no surface and no hydrogen of their own. A learned potential cooled each from a melt, at 10 K/ps from 1,900 to 700 K, at no pressure. r²SCAN relaxed the cells to zero pressure, though a cube keeps a shear stress of about 1 GPa, and aged them: it put a vacancy (neutral, and +2) or a proton at each O, or a hydride beside each metal atom, relaxed, undid that and relaxed again, and kept any form that was over 0.04 eV lower with no O–O or metal–metal bond. A wider search can still find lower ones. A sputtered or ALD film isn't made so, and its structure may differ.", "known_errors": "Such a form is almost never the stable one, and many sites have none. Of about 2,100, 99% lay over the mean of the two neighbouring charges in HSE06, and a neutral H atom by 1.7 to 3.2 eV. In eight small radicals in r²SCAN, each element's largest principal values were on average within 3% of those of PySCF with all electrons. In another, whose spin lies in a p orbital of O, r²SCAN's isotropic part there was 50% too large, and HSE06's 4%. At a Zn with spin in its d shell, the core's term that is left out can exceed the isotropic coupling. In six defects' cells in r²SCAN, four k-points moved the largest isotropic coupling by at most 3%, though in three the gap closed, so a larger cell, which wasn't tried, might not hold the electron so. LAK's and HSE06's values are at r²SCAN's structure, and would differ at their own. No second code has repeated a film.", "lab_check": "Against the largest principal values at ten nuclei, of interstitial Zn in ZnSe, H in CaF₂, muonium in MgO and the radicals ZnH, GaO and InO, HSE06's median miss was 5%, with eight within 30%, which passes our bars of 15% and three quarters. r²SCAN's was 5%, and LAK's 6%. But the only Ga and In among them, in GaO and InO, were 46 and 68% too small in HSE06, 30 and 44% in r²SCAN, and 10 and 12% in LAK. We found no measured coupling of a vacancy, or in a film.", "series": "Hyperfine couplings: single H atoms in oxygen vacancies in amorphous In–Ga oxide (In:Ga = 1:2)", "cell": {"name": "cell 3, site 121, from a later search", "atoms_with_no_defect": "In24 Ga48 O108", "side_Å": 12.97, "film's_density_g/cm³": 5.82}, "charge": "0", "hydrogen_is": "H on metal", "metals_about_the_vacant_site_in_the_perfect_film": "InGa2", "atoms_within_4_Å_of_the_defect_or_described_below,_by_their_numbers_in_this_cell,_xyz_in_Å": "the vacant site: 0.22 -0.53 0.09; H 179: 0.00 0.00 0.00; Ga 50: -0.58 0.23 -1.41; Ga 48: 0.13 -0.87 1.73; O 94: 1.58 -2.05 0.79; O 112: 1.18 0.74 1.88; O 166: -0.91 -2.54 1.10; O 135: -1.44 1.98 0.77; O 137: -1.39 -1.29 -2.02; O 164: 0.82 0.28 -2.67; O 123: -1.73 -0.49 2.29; Ga 34: 0.48 -3.54 0.17; O 114: 3.08 0.07 -0.89; O 84: -1.93 1.23 -2.16; Ga 51: -2.63 -1.86 0.67; In 18: 3.00 -2.07 -0.87; O 91: -3.33 -0.27 0.11; In 16: 2.37 2.22 0.85; O 170: 1.09 -1.30 3.31; Ga 44: 2.37 1.16 -2.22; Ga 28: -2.91 0.97 1.60; In 13: -2.45 2.81 -0.89; O 174: -0.72 -3.99 -1.30; Ga 31: -0.90 3.08 2.22; O 140: 2.62 2.67 -1.19; O 144: 2.34 -2.21 -2.82; Ga 33: 4.59 0.42 0.34; Ga 65: -6.09 -0.29 2.74; In 0: 2.89 4.43 -2.33", "about_this_form": ["In r²SCAN this form's highest filled level lies over the conduction edge or within 0.3 eV of it, so in a larger cell the band may take its electrons."], "electrons": "one more than O²⁻, OH⁻, H⁻ and H₂ need", "spin's_spread": {"r²SCAN": 0.056, "LAK": 0.051, "HSE06": 0.046}, "atom_with_the_most_spin_in_its_sphere": {"r²SCAN": "In 16", "LAK": "In 16", "HSE06": "In 16"}, "nuclei,_which_are_any_H_and_the_atoms_with_the_most_spin_or_contact_density": [{"nucleus": "¹H of atom 179", "neighbours_(and_how_many_O_each_metal_has)": "Ga at 1.54 Å (3 O), Ga at 1.94 Å (5 O); nearest O at 2.34 and 2.57 Å", "spin_in_s,_p_and_d": {"r²SCAN": "0.001 0.000 0.000", "LAK": "0.001 0.000 0.000", "HSE06": "0.001 0.000 0.000"}, "isotropic_coupling_MHz": {"r²SCAN": 3.8, "LAK": 3.1, "HSE06": 2.8}, "principal_values_MHz": {"r²SCAN": [2.6, 3.2, 5.5], "LAK": [1.9, 2.5, 4.9], "HSE06": [1.5, 2.2, 4.6]}}, {"nucleus": "¹¹⁵In of atom 16", "neighbours": "O at 2.10, 2.14, 2.16, 2.43 and 2.44 Å; nearest metal Ga at 2.90 Å", "from_the_defect_Å": 3.36, "in_the_perfect_film": "O at 2.07, 2.09, 2.14, 2.22, 2.26 and 2.50 Å; nearest metal In at 3.15 Å", "moved_from_there_Å": 0.33, "spin_in_s,_p_and_d": {"r²SCAN": "0.086 0.043 0.011", "LAK": "0.090 0.049 0.009", "HSE06": "0.105 0.047 0.012"}, "isotropic_coupling_MHz": {"r²SCAN": 2703, "LAK": 2595, "HSE06": 2974}, "principal_values_MHz": {"r²SCAN": [2649, 2656, 2805], "LAK": [2534, 2540, 2710], "HSE06": [2912, 2918, 3090]}}, {"nucleus": "⁶⁹Ga of atom 33", "neighbours": "O at 1.81, 1.85, 1.98 and 1.98 Å; nearest metal In at 2.90 Å", "from_the_defect_Å": 4.48, "in_the_perfect_film": "O at 1.78, 1.84, 1.84 and 1.84 Å; nearest metal In at 3.07 Å", "moved_from_there_Å": 0.29, "spin_in_s,_p_and_d": {"r²SCAN": "0.055 0.061 0.013", "LAK": "0.058 0.065 0.013", "HSE06": "0.057 0.064 0.014"}, "isotropic_coupling_MHz": {"r²SCAN": 1058, "LAK": 1107, "HSE06": 1079}, "principal_values_MHz": {"r²SCAN": [1015, 1017, 1143], "LAK": [1058, 1060, 1204], "HSE06": [1034, 1036, 1168]}}, {"nucleus": "¹⁷O of atom 114", "neighbours_(and_how_many_O_each_metal_has)": "Ga at 1.86 Å (4 O), Ga at 1.98 Å (4 O), In at 2.14 Å (6 O)", "from_the_defect_Å": 3.08, "in_the_perfect_film": "Ga at 1.84 Å (4 O), In at 2.07 Å (6 O), In at 2.12 Å (5 O)", "moved_from_there_Å": 1.52, "spin_in_s,_p_and_d": {"r²SCAN": "0.010 0.070 0.000", "LAK": "0.010 0.072 0.000", "HSE06": "0.010 0.071 0.000"}, "isotropic_coupling_MHz": {"r²SCAN": -86, "LAK": -90, "HSE06": -88}, "principal_values_MHz": {"r²SCAN": [-72, -72, -114], "LAK": [-77, -77, -117], "HSE06": [-74, -74, -117]}}, {"nucleus": "¹⁷O of atom 140", "neighbours_(and_how_many_O_each_metal_has)": "Ga at 1.84 Å (4 O), In at 2.10 Å (5 O), In at 2.12 Å (6 O)", "from_the_defect_Å": 3.93, "in_the_perfect_film": "Ga at 1.82 Å (4 O), In at 2.14 Å (6 O), In at 2.17 Å (6 O)", "moved_from_there_Å": 0.14, "spin_in_s,_p_and_d": {"r²SCAN": "0.006 0.039 0.000", "LAK": "0.006 0.041 0.000", "HSE06": "0.007 0.040 0.000"}, "isotropic_coupling_MHz": {"r²SCAN": -55.0, "LAK": -54.6, "HSE06": -58.6}, "principal_values_MHz": {"r²SCAN": [-47.1, -47.2, -70.8], "LAK": [-46.6, -47.0, -70.1], "HSE06": [-50.1, -50.5, -75.1]}}, {"nucleus": "⁶⁹Ga of atom 65", "neighbours": "O at 1.85, 1.86, 1.89 and 1.91 Å; nearest metal Ga at 3.07 Å", "from_the_defect_Å": 6.69, "in_the_perfect_film": "O at 1.83, 1.84, 1.87 and 1.88 Å; nearest metal Ga at 2.93 Å", "moved_from_there_Å": 0.1, "spin_in_s,_p_and_d": {"r²SCAN": "0.008 0.005 0.001", "LAK": "0.008 0.005 0.001", "HSE06": "0.007 0.005 0.001"}, "isotropic_coupling_MHz": {"r²SCAN": 162, "LAK": 154, "HSE06": 141}, "principal_values_MHz": {"r²SCAN": [158, 159, 168], "LAK": [150, 151, 162], "HSE06": [137, 138, 148]}}, {"nucleus": "¹¹⁵In of atom 0", "neighbours": "O at 2.08, 2.12, 2.19, 2.21, 2.21 and 2.45 Å; nearest metal Ga at 3.28 Å", "from_the_defect_Å": 5.79, "in_the_perfect_film": "O at 2.08, 2.17, 2.20, 2.22, 2.25 and 2.39 Å; nearest metal Ga at 3.06 Å", "moved_from_there_Å": 0.22, "spin_in_s,_p_and_d": {"r²SCAN": "0.004 0.001 0.001", "LAK": "0.004 0.001 0.001", "HSE06": "0.004 0.001 0.001"}, "isotropic_coupling_MHz": {"r²SCAN": 129, "LAK": 99, "HSE06": 107}, "principal_values_MHz": {"r²SCAN": [127, 128, 132], "LAK": [97, 98, 102], "HSE06": [105, 105, 110]}}], "ESR_pattern's_standard_deviation_mT": {"whole": {"r²SCAN": 282.0, "LAK": 270.9, "HSE06": 309.0}, "without_the_nucleus_that_adds_most": {"r²SCAN": 50.4, "LAK": 49.3, "HSE06": 48.3}}, "run_times": ["r²SCAN single point with spin, and hyperfine couplings, in VASP (180 atoms): 2,405 s on 16 vCPUs (AMD EPYC).", "LAK single point with spin, and hyperfine couplings, in VASP (180 atoms): 2,811 s on 16 vCPUs (AMD EPYC).", "HSE06 single point with spin, and hyperfine couplings, in VASP (180 atoms): 5,380 s on 32 vCPUs (AMD EPYC)."]}